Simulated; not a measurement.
{"formula": "Cs2Ce2PaSe6", "space_group": "C2/m", "property": "magnetic ground state among collinear orders", "method": {"name": "r²SCAN+rVV10", "program": "dft", "known_error": "On compounds of Ce, Yb and the actinides in our tests, it told rightly whether a magnet has a net moment or is an antiferromagnet in 29 of 41, and gave moments to 30 of 43 that have no magnetic order. Its competing phases and elements may have used any of our builds. Put on one zero, their energies agreed within 0.13 meV per atom in nine of ten, but about one magnetic run in fifty ended in another state."}, "notes": ["The moments are spins alone, and a site's is that within a sphere whose radius is about 0.4 of its atom's shortest bond.", "The values with spin–orbit coupling rest on a further run, with no atom moved and the spins started along c. All the others leave it out. A small change in Ce's spin doesn't show that the coupling matters little.", "Few compounds of Pa have been made, so a missing competing phase is likelier than usual.", "r²SCAN leaves the 4f electron of trivalent Ce at the Fermi level, which can make an insulator a metal. A partly filled 4f shell has several states in r²SCAN, and a calculation can end in one that is up to 0.1 eV per atom above the lowest.", "A partly filled 5f shell has several states in r²SCAN, and a calculation can end in one that is up to 0.1 eV per atom above the lowest, with another gap and another ranking of the magnetic orders.", "The moments on protactinium are the spins alone, without the orbital moment, which opposes the spin and is usually as large or larger. The real moments on protactinium, and their order, may be quite different, or they may vanish.", "r²SCAN puts the filled 5f levels of protactinium too high and the empty ones too low, so the real gap may be much wider than r²SCAN's.", "With spin–orbit coupling a gap in r²SCAN+rVV10 is usually too narrow, so it needn't be nearer the real one than the gap without.", "The moment on Ce is the spin alone, without the orbital moment, which opposes the spin and is usually larger."], "caution": "Some of these results are doubtful; see the notes after them.", "structure": {"cell": {"a": 7.498, "b": 12.931, "c": 8.81, "beta": 106.78}, "sites": [["Cs", "4g", 0, 0.17, 0], ["Ce", "4h", 0, 0.3338, 0.5], ["Pa", "2c", 0, 0, 0.5], ["Se", "4i", 0.2573, 0, 0.3134], ["Se", "8j", 0.2242, 0.1613, 0.6865]], "relaxed_in": "r²SCAN+rVV10", "starting_structure": "a calculated one from the Alexandria database"}, "values": {"magnetic_order": "ferrimagnetic", "kind_of_order_is_decided_in_this_method": false, "net_moment_μB_per_formula_unit": 1.0, "magnetisation_T": 0.028, "site_moments_μB": {"Ce": 1.01, "Pa": -0.97}, "with_spin_orbit": {"sizes_of_spin_moments_μB": {"Ce": 1.0, "Pa": 0.86}, "net_spin_moment_μB_per_formula_unit": 2.91}, "without_it_on_the_same_k_points": {"sizes_of_spin_moments_μB": {"Ce": 1.01, "Pa": 0.97}, "net_spin_moment_μB_per_formula_unit": 1.0}, "list_of_orders": [{"order": "the ground state's order (spins opposed in none of the Pa–Pa pairs at 7.47 Å, none of the Ce–Ce pairs at 4.30 Å, all of the Ce–Pa pairs at 4.32 Å and all at 8.79 Å)", "energy_meV_per_magnetic_atom": -0.7}, {"order": "spins opposed in none of the Pa–Pa pairs at 7.47 Å, none of the Ce–Ce pairs at 4.30 Å, all of the Ce–Pa pairs at 4.32 Å and none at 8.79 Å", "energy_meV_per_magnetic_atom": -0.7}, {"order": "spins opposed in none of the Pa–Pa pairs at 7.47 Å, all of the Ce–Ce pairs at 4.30 Å, half of the Ce–Pa pairs at 4.32 Å and half at 8.79 Å", "energy_meV_per_magnetic_atom": -0.4}, {"order": "parallel spins", "energy_meV_per_magnetic_atom": 0}, {"order": "spins opposed in all of the Pa–Pa pairs at 7.47 Å, none of the Ce–Ce pairs at 4.30 Å, 2/3 of the Ce–Pa pairs at 4.32 Å and all at 8.79 Å", "energy_meV_per_magnetic_atom": 0.1}]}, "ground_state": {"method": "r²SCAN+rVV10", "program": "dft", "energy_above_hull_meV_per_atom": 15}, "notes_on_the_results": {"notes": ["By their coarse meshes of k-points, the list's energies can be several meV off.", "The lowest orders that were compared lie within 1 meV per magnetic atom of each other, so in this method the crystal would order only below about 10 K, if at all, unless other pairs of spins couple more strongly.", "The magnetic order is undecided, since the lowest states are too close to rank with confidence. One of them has opposed spins and no net moment, and the values are for another. Spins are parallel out to 4.30 Å, and opposed in all of the Ce–Pa pairs at 4.32 Å and in none of the Ce–Ce pairs at 4.33 Å.", "This is the lowest state found from 12 collinear starts. The list's distances and energies, per Ce or Pa atom, are from rougher runs with fewer k-points, on the structure relaxed from parallel spins. With the full k-points, and relaxed only where that promised a gain, this state lies 0.7 meV per Ce or Pa atom below parallel spins. Relaxing this order promised next to no gain, so its structure is the one to which the parallel start relaxed. In the rougher runs, an opposed order at +0.3 meV per Ce or Pa atom has a gap in r²SCAN+rVV10 that is 0.11 eV wider than parallel spins'. The list leaves out further states, from 0.0 up."]}}